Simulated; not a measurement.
{"formula": "AuGa2", "space_group": "Fm-3m", "property": "relaxed structure and ground state", "method": {"name": "LAK", "program": "VASP 6.6.1", "in_general": "The crystal is relaxed with density functional theory in VASP, a plane-wave PAW code, using LAK, a meta-GGA functional, with spin. DFT starts from a learned potential's guess (PET-MAD or PET-OMat) where that lies near the starting structure, and from the starting structure too where the guess goes far. A few collinear magnetic orders are tried wherever a moment survives, and the relaxation keeps the starting symmetry unless such an order lowers it. All this is at 0 K, for perfectly ordered crystals, without zero-point energy, spin–orbit coupling, a Hubbard U or long-range dispersion forces. VASP gives the energies, forces and stresses, and our own optimiser moves the atoms and the cell, with the stress corrected for the finite cutoff."}, "values": {"volume_Å3_per_atom": 20.01, "density_g_per_cm3": 9.31, "formation_energy_eV_per_atom": -0.156, "band_gap_eV": 0.0, "magnetic_order": "none"}, "structure": {"cell": {"a": 6.216}, "sites": [["Au", "4a", 0, 0, 0], ["Ga", "8c", 0.25, 0.25, 0.25]], "relaxed_in": "LAK", "starting_structure": "a measured one from the Crystallography Open Database", "before_relaxation": {"space_group": "Fm-3m", "cell": {"a": 6.063}, "sites": [["Au", "4a", 0, 0, 0], ["Ga", "8c", 0.25, 0.25, 0.25]]}}, "measured": ["Measured at an unlisted temperature: a = 6.063 Å (Wyckoff, Crystal Structures, volume 1, 1963; COD 9009000). The relaxed volume is 7.8% larger."], "notes_on_the_results": {"notes": ["Relaxed AuGa₂: space group Fm-3m, 3 atoms in the primitive cell, 20.01 Å³ per atom, 9.31 g/cm³", "Neighbours: Au has 8 Ga at 2.69 Å [cube]. Ga has 4 Au at 2.69 Å and 6 Ga at 3.11 Å.", "Formation energy: −0.156 eV per atom, from fcc Au (space group Fm-3m) and α-Ga (space group Cmce).", "Magnetism: no moments. No lower state came from starting with parallel spins.", "Band gap (LAK): none, so it is a metal. The density of states at the Fermi level, averaged over about 0.1 eV, is 0.30 per eV per atom."]}, "run_times": {"this_calculation": ["VASP, LAK single point, 3 runs (3 atoms, light settings): from 29 s (5×5×5 k-mesh, spin-polarised) to 87 s (7×7×7 k-mesh, spin-polarised) on 4 vCPUs, summing to 2.8 min.", "The learned potential PET-OMat, finite-difference Hessian to precondition DFT's relaxation, 2 runs (3 atoms): 10 to 12 s each on 4 vCPUs (AMD EPYC).", "VASP, LAK relaxation, 2 runs (3 atoms): 3.2 min (7×7×7 k-mesh, 4 steps) and 4.7 min (12×12×12 k-mesh, 3 steps) on 4 vCPUs (AMD EPYC).", "VASP, LAK single point with band energies (3 atoms, 9×9×9 k-mesh, bands at 72 k-points): 2.4 min on 4 vCPUs (AMD EPYC).", "Together these used 54 vCPU-minutes."]}}